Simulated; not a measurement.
{"material": "amorphous Ge₀.₉Be₀.₁O₁.₉ on 4H-SiC", "family": "amorphous insulators on GaN and silicon carbide", "design": {"channel": "4H-SiC", "host": "Ge", "guest": "Be", "share": 0.1, "nitrogen": 0}, "what": "one cell of amorphous Ge₀.₉Be₀.₁O₁.₉", "formula": "Be4Ge36O76", "method": "Quenched from the melt with the learned potential PET-MAD, which also gave the vibrations, and relaxed with its cell in r²SCAN (our DFT code). The gap with vibrations is from one snapshot, so its difference from the gap at rest is noisy. A gap is at Γ. It passes over one filled level for every 20 anions, and up to as many empty ones that are spread over fewer than ten atoms. The optical permittivity is from r²SCAN in VASP.", "check_against_measurements": {"summary": "Barriers for holes were compared with 18 photoemission values from three groups, mostly of simple oxides on GaN. A change of insulator within one group's values was 0.63 eV off, against 1.03 eV for predicting no change, but among the metal oxides alone it was hardly better than predicting no change. Barriers for electrons failed the same check (1.6 eV off, no better than no change), and oxynitrides, the interface's own dipole and the other properties are unchecked.", "properties": {"barrier for holes": {"bar": "missed, with an error in a change of 0.63 eV, where 0.5 was allowed and predicting no change gives 1.03", "least_change_taken_as_resolved": "0.65 eV"}}, "failed": {"barrier for electrons": "an error in a change of 1.63 eV, against a bar of 0.50 and 1.60 for predicting no change"}}, "known_limit": "Against 12 measured cases on GaN and SiC, ten of this method's conduction edges were within about 0.8 eV, as often high as low. MgO's was about 3 eV too low, and that of an oxide of Al and Ti 1.5 eV too high. So a change in the barrier for electrons between insulators was no better than predicting none.", "caveats": ["By our own rule, a cell is partly crystallised if its cations' strongest Bragg peak is over half a perfect crystal's. Glassy ones have 0.15 to 0.4 of it, and some lie between.", "The hybrid's gaps of these glasses can miss those of real films by about 2 eV either way. Silica's is 9.9 eV against a measured 8.9 (Afanas'ev and Stesmans, 2000), and MgO's barriers on GaN are 2.3 eV for holes and 0.1 for electrons, against a measured 1.2 and 2.8 (Supardan and colleagues, 2019)."], "quench_ps": 14.7, "partly_crystallised": false, "density_g_cm3": 3.373, "optical_permittivity_zz": 2.47, "gap_ev": {"r2scan": 3.642, "hse06": 4.842, "dielectric_dependent_pbe0": 7.263, "dielectric_dependent_pbe0_with_vibrations": 6.998}, "cations": {"Be": {"anions_around": 3.25, "median_bond_angstrom": 1.569}, "Ge": {"anions_around": 4.056, "median_bond_angstrom": 1.749}}, "largest_force_left_ev_angstrom": 0.055, "structure_from_learned_potential": {"lattice_angstrom": [[12.392, 0.0, 0.0], [0.0, 12.392, 0.0], [0.0, 0.0, 12.392]], "sites_fractional": [["O", 0.9219, 0.8256, 0.4899], ["O", 0.3834, 0.3938, 0.6437], ["O", 0.9048, 0.6363, 0.3656], ["O", 0.7941, 0.1856, 0.4364], ["Ge", 0.6451, 0.805, 0.7033], ["Ge", 0.0369, 0.9442, 0.9439], ["Ge", 0.8066, 0.8917, 0.866], ["Ge", 0.2349, 0.6923, 0.378], ["O", 0.2373, 0.6053, 0.0822], ["O", 0.8459, 0.4222, 0.8013], ["O", 0.5336, 0.0433, 0.5396], ["Ge", 0.3135, 0.7045, 0.1521], ["O", 0.6441, 0.7799, 0.5659], ["O", 0.8143, 0.2034, 0.7913], ["Ge", 0.505, 0.9882, 0.8337], ["Ge", 0.1567, 0.8984, 0.7334], ["Ge", 0.4407, 0.806, 0.9733], ["O", 0.9511, 0.8359, 0.2592], ["O", 0.0023, 0.4708, 0.5389], ["Ge", 0.495, 0.3629, 0.5609], ["O", 0.2271, 0.7539, 0.2508], ["Ge", 0.7778, 0.079, 0.5246], ["O", 0.5317, 0.7009, 0.9971], ["Ge", 0.915, 0.4045, 0.9236], ["O", 0.186, 0.6287, 0.8534], ["O", 0.4342, 0.2891, 0.4563], ["Ge", 0.1457, 0.2823, 0.6979], ["O", 0.2279, 0.4211, 0.4813], ["O", 0.4047, 0.4513, 0.0852], ["O", 0.198, 0.5871, 0.5935], ["O", 0.2176, 0.012, 0.6771], ["O", 0.99, 0.4721, 0.2195], ["O", 0.7223, 0.5871, 0.9785], ["Ge", 0.2938, 0.4995, 0.6493], ["O", 0.226, 0.4169, 0.9586], ["O", 0.6406, 0.3436, 0.3444], ["O", 0.0898, 0.9964, 0.4844], ["O", 0.4043, 0.1586, 0.6608], ["O", 0.8176, 0.2609, 0.2271], ["Ge", 0.2891, 0.6976, 0.7835], ["Ge", 0.0251, 0.9504, 0.2178], ["Ge", 0.5473, 0.1382, 0.6458], ["O", 0.4292, 0.6518, 0.2043], ["Ge", 0.7675, 0.294, 0.3539], ["O", 0.1916, 0.801, 0.4576], ["O", 0.774, 0.8582, 0.7319], ["O", 0.701, 0.1015, 0.6418], ["O", 0.8486, 0.4151, 0.3905], ["Ge", 0.8726, 0.3143, 0.7146], ["O", 0.1518, 0.9, 0.8753], ["Ge", 0.3045, 0.1028, 0.7396], ["Ge", 0.6535, 0.6973, 0.9268], ["Ge", 0.8937, 0.1497, 0.9103], ["O", 0.4517, 0.2836, 0.2158], ["O", 0.0598, 0.9443, 0.0815], ["O", 0.0068, 0.0685, 0.8839], ["O", 0.6175, 0.4125, 0.1041], ["O", 0.8518, 0.1292, 0.0457], ["Ge", 0.4576, 0.9995, 0.4288], ["Be", 0.7265, 0.1046, 0.7699], ["O", 0.9416, 0.0624, 0.2435], ["Ge", 0.2664, 0.4677, 0.0847], ["O", 0.175, 0.2317, 0.5688], ["Ge", 0.1215, 0.5198, 0.4929], ["O", 0.5842, 0.1022, 0.791], ["O", 0.3413, 0.8158, 0.0698], ["O", 0.1855, 0.4242, 0.737], ["O", 0.7214, 0.819, 0.9519], ["Ge", 0.9852, 0.9342, 0.5547], ["O", 0.1521, 0.9643, 0.2787], ["O", 0.768, 0.5452, 0.2103], ["O", 0.5265, 0.8799, 0.3948], ["Ge", 0.7302, 0.4932, 0.0835], ["Ge", 0.1525, 0.4942, 0.8685], ["O", 0.4708, 0.096, 0.3264], ["O", 0.9657, 0.2742, 0.9284], ["Be", 0.4298, 0.5959, 0.3118], ["O", 0.7362, 0.7794, 0.3571], ["O", 0.5177, 0.9254, 0.9585], ["O", 0.3716, 0.0318, 0.8418], ["O", 0.0746, 0.3151, 0.3657], ["Ge", 0.4993, 0.412, 0.181], ["Ge", 0.8802, 0.5207, 0.2917], ["Ge", 0.1939, 0.289, 0.4403], ["Be", 0.5791, 0.4409, 0.3891], ["Ge", 0.193, 0.9342, 0.4109], ["Ge", 0.9118, 0.1762, 0.1647], ["O", 0.3774, 0.7816, 0.8507], ["O", 0.0262, 0.8877, 0.6811], ["O", 0.3652, 0.5922, 0.7283], ["O", 0.0202, 0.4982, 0.9123], ["Ge", 0.8784, 0.7758, 0.3649], ["O", 0.838, 0.4144, 0.0398], ["O", 0.3194, 0.9842, 0.4474], ["Ge", 0.0745, 0.3586, 0.2298], ["O", 0.3537, 0.6248, 0.4043], ["O", 0.5613, 0.4705, 0.5063], ["O", 0.7853, 0.0328, 0.8639], ["O", 0.2291, 0.7853, 0.6931], ["O", 0.0095, 0.2764, 0.7153], ["Be", 0.8998, 0.412, 0.5112], ["O", 0.2214, 0.2074, 0.7885], ["O", 0.9325, 0.8544, 0.9125], ["O", 0.5401, 0.8968, 0.7307], ["O", 0.1251, 0.6004, 0.3796], ["Ge", 0.412, 0.2233, 0.3355], ["O", 0.2692, 0.2138, 0.3487], ["O", 0.7312, 0.9749, 0.4449], ["Ge", 0.6566, 0.8556, 0.4462], ["O", 0.8335, 0.3415, 0.5866], ["O", 0.0304, 0.253, 0.1484], ["O", 0.6323, 0.6899, 0.7856], ["O", 0.2044, 0.3978, 0.1912], ["O", 0.5817, 0.2745, 0.6284], ["O", 0.9004, 0.0436, 0.582], ["O", 0.5035, 0.4903, 0.3011]]}, "structure_after_r2scan": {"lattice_angstrom": [[12.254, -0.043, 0.084], [-0.043, 12.412, 0.134], [0.084, 0.134, 12.516]], "sites_fractional": [["O", 0.9255, 0.8257, 0.4878], ["O", 0.378, 0.3859, 0.6432], ["O", 0.9025, 0.6354, 0.3685], ["O", 0.8001, 0.1916, 0.4449], ["Ge", 0.6453, 0.8077, 0.7052], ["Ge", 0.0382, 0.9435, 0.943], ["Ge", 0.8053, 0.8933, 0.8664], ["Ge", 0.2349, 0.7009, 0.3794], ["O", 0.2288, 0.6039, 0.0842], ["O", 0.8428, 0.4232, 0.8058], ["O", 0.5405, 0.0428, 0.538], ["Ge", 0.3042, 0.7035, 0.1519], ["O", 0.6462, 0.7841, 0.5692], ["O", 0.8086, 0.2057, 0.7943], ["Ge", 0.5005, 0.9872, 0.8327], ["Ge", 0.1572, 0.893, 0.73], ["Ge", 0.4385, 0.8049, 0.976], ["O", 0.9568, 0.835, 0.2586], ["O", 0.017, 0.4525, 0.534], ["Ge", 0.4919, 0.3588, 0.5593], ["O", 0.2188, 0.7549, 0.2496], ["Ge", 0.782, 0.0795, 0.5278], ["O", 0.5295, 0.6994, 0.9995], ["Ge", 0.9107, 0.4009, 0.9267], ["O", 0.1796, 0.6269, 0.8527], ["O", 0.4318, 0.285, 0.4578], ["Ge", 0.142, 0.2833, 0.6949], ["O", 0.232, 0.4192, 0.4383], ["O", 0.4044, 0.4574, 0.0871], ["O", 0.2107, 0.5707, 0.5886], ["O", 0.2171, 0.0079, 0.6715], ["O", 0.9964, 0.4743, 0.2248], ["O", 0.7266, 0.5906, 0.9807], ["Ge", 0.2985, 0.4954, 0.6654], ["O", 0.2293, 0.4179, 0.9609], ["O", 0.6407, 0.3465, 0.3491], ["O", 0.0903, 0.0018, 0.4782], ["O", 0.4045, 0.152, 0.6541], ["O", 0.8132, 0.2561, 0.231], ["Ge", 0.2893, 0.6957, 0.7892], ["Ge", 0.0303, 0.9507, 0.214], ["Ge", 0.5497, 0.1355, 0.6437], ["O", 0.4221, 0.6517, 0.2009], ["Ge", 0.7677, 0.2945, 0.3566], ["O", 0.1982, 0.8109, 0.4564], ["O", 0.774, 0.8636, 0.7336], ["O", 0.704, 0.1012, 0.6441], ["O", 0.8523, 0.4137, 0.3913], ["Ge", 0.8681, 0.3182, 0.7175], ["O", 0.1511, 0.8981, 0.8703], ["Ge", 0.3016, 0.0996, 0.7342], ["Ge", 0.6524, 0.6975, 0.9279], ["Ge", 0.8893, 0.1481, 0.9116], ["O", 0.4505, 0.2902, 0.2191], ["O", 0.0651, 0.9402, 0.0786], ["O", 0.0059, 0.0694, 0.8872], ["O", 0.6171, 0.4188, 0.1082], ["O", 0.8444, 0.1294, 0.0467], ["Ge", 0.4642, 0.0038, 0.4281], ["Be", 0.7241, 0.106, 0.7719], ["O", 0.9437, 0.0603, 0.2375], ["Ge", 0.2644, 0.4679, 0.0863], ["O", 0.1739, 0.2433, 0.5655], ["Ge", 0.1341, 0.5116, 0.4858], ["O", 0.5815, 0.1014, 0.7898], ["O", 0.3348, 0.8153, 0.0689], ["O", 0.1843, 0.4217, 0.7452], ["O", 0.7171, 0.8204, 0.9516], ["Ge", 0.9884, 0.9335, 0.5515], ["O", 0.1575, 0.9693, 0.2742], ["O", 0.7732, 0.5475, 0.2101], ["O", 0.5313, 0.8839, 0.3955], ["Ge", 0.733, 0.4967, 0.0865], ["Ge", 0.1498, 0.4916, 0.8736], ["O", 0.4818, 0.1018, 0.3268], ["O", 0.9626, 0.2719, 0.9284], ["Be", 0.4286, 0.6009, 0.3109], ["O", 0.7392, 0.7833, 0.3597], ["O", 0.5134, 0.9258, 0.9578], ["O", 0.3654, 0.0293, 0.8386], ["O", 0.0666, 0.2942, 0.3577], ["Ge", 0.4972, 0.4193, 0.1841], ["Ge", 0.8834, 0.5219, 0.2937], ["Ge", 0.1895, 0.2852, 0.4305], ["Be", 0.5773, 0.4437, 0.3905], ["Ge", 0.1971, 0.9433, 0.4066], ["Ge", 0.9064, 0.1752, 0.1627], ["O", 0.3773, 0.779, 0.8543], ["O", 0.0281, 0.8805, 0.6751], ["O", 0.3674, 0.5875, 0.7419], ["O", 0.0173, 0.495, 0.9195], ["Ge", 0.8827, 0.7759, 0.3654], ["O", 0.8354, 0.4111, 0.0437], ["O", 0.3236, 0.9933, 0.4447], ["Ge", 0.0706, 0.3531, 0.2281], ["O", 0.3555, 0.6352, 0.4029], ["O", 0.5551, 0.4706, 0.506], ["O", 0.783, 0.0337, 0.8659], ["O", 0.2328, 0.7807, 0.694], ["O", 0.0052, 0.2752, 0.717], ["Be", 0.9053, 0.4082, 0.5107], ["O", 0.2182, 0.2036, 0.7807], ["O", 0.9314, 0.8552, 0.9136], ["O", 0.5378, 0.8974, 0.7315], ["O", 0.1213, 0.6134, 0.3916], ["Ge", 0.4129, 0.2237, 0.3368], ["O", 0.2697, 0.2046, 0.3488], ["O", 0.7381, 0.9781, 0.4459], ["Ge", 0.6611, 0.8591, 0.4487], ["O", 0.8304, 0.3509, 0.5916], ["O", 0.0223, 0.2576, 0.1405], ["O", 0.632, 0.6913, 0.7882], ["O", 0.2033, 0.3909, 0.1897], ["O", 0.5818, 0.2728, 0.6257], ["O", 0.9044, 0.0413, 0.5841], ["O", 0.5035, 0.4958, 0.3023]]}, "run_times": ["r²SCAN and HSE06 on the channel's crystal in our DFT code (8 atoms): 8 s on 16 vCPUs (Intel Xeon).", "melt, quench and vibrations of the glass with PET-MAD, 6 runs (116 atoms): 1,809 to 2,325 s each on 4 vCPUs (AMD EPYC).", "r²SCAN relaxation of the glass in our DFT code, 6 runs (116 atoms): 219 to 314 s each on 16 vCPUs (Intel Xeon).", "levels of the glass in our DFT code, once with HSE06 and twice with dielectric-dependent PBE0, 6 runs (116 atoms): 659 to 885 s each on 16 vCPUs (Intel Xeon).", "melt and quench of the insulator on the channel with PET-MAD, 10 runs (290 atoms): 840 to 2,121 s each on 16 vCPUs (AMD EPYC, Intel Xeon).", "r²SCAN relaxation of the stack in our DFT code, 10 runs (386 atoms): 261 to 732 s each on 16 vCPUs (Intel Xeon)."]}